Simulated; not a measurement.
{"formula": "BaAg2GaTe4", "space_group": "I-42m", "property": "optical response and colour of a metal", "method": {"name": "r²SCAN+rVV10", "program": "dft", "known_error": "In our tests on 21 metals, its reflectance near 633 nm missed the measured one by 4 percentage points in the median, but by 19 to 28 in copper, TiN and AuAl₂, and in an earlier test by 38 in VN."}, "notes": ["The spectrum is that of independent particles, without local fields or spin–orbit coupling. The free electrons' damping isn't calculated, but taken as 0.1 eV. The transitions between bands are smeared by 0.1 eV, and their lifetimes, which would smooth peaks and dips, are left out.", "A reflectance is a flat surface's at normal incidence, and the colour is that of its mirror reflection in daylight. They and ε are means over polarisations. The film is free-standing and has that mean ε, and the sunlight is AM1.5G. The sphere is far smaller than the wavelength, and a value for a range is a mean over photon energy. The dip is the lowest clear local minimum from 390 to 750 nm, and its place is only rough.", "r²SCAN+rVV10 puts the filled d bands of Ag too high, so any transitions from them begin too low, in a true metal by some tenths of an eV.", "The lowest plasmon is taken as the first energy at which ε₁ rises through zero with an ε₂ under 2, or under 5 if that zero is sharp. The strongest peak of energy loss can lie far higher. Over 8 eV ε₁ often grazes zero, so the plasmon can be many eV wide, and another zero could have counted. Its energy hasn't been tested against measurement."], "values": {"unscreened_plasma_energy_of_free_electrons_eV": 1.94, "least_unscreened_plasma_energy_over_polarisations_eV": 1.45, "polarisation_of_plasmon_and_onset": "across c", "lowest_plasmon_eV": 12.79, "interband_onset_eV": null, "reflectance_percent": {"450 nm": 34, "550 nm": 28, "633 nm": 26, "650 nm": 25}, "permittivity_at_633_nm": {"ε1": 8.6, "ε2": 3.1}, "dip_in_reflectance": {"wavelength_nm": 420, "reflectance_percent": 30}, "interband_ε2": {"0.5 eV": 10, "0.75 eV": 7.7, "1 eV": 4.5, "1.25 eV": 2.8, "1.5 eV": 2.9, "2 eV": 3.3, "3 eV": 6.1, "5 eV": 9.9}, "colour_CIELAB": {"L*": 60, "a*": -1, "b*": -7, "C*": 7}, "sunlight_absorbed_by_an_opaque_piece_percent": 72, "daylight_through_a_10_nm_film_percent": 59, "width_of_hyperbolic_range_eV": 0.0, "absorption_of_a_small_sphere_in_water_um2_per_um3": {"400 to 700 nm": 7.4, "700 to 1350 nm": 4.8}, "mean_interband_ε2_from_800_to_2500_nm": 5.2}, "structure": {"cell": {"a": 7.615, "c": 8.569}, "sites": [["Ag", "4d", 0, 0.5, 0.25], ["Ba", "2a", 0, 0, 0], ["Ga", "2b", 0, 0, 0.5], ["Te", "8i", 0.2016, 0.2016, 0.3303]], "relaxed_in": "r²SCAN+rVV10", "starting_structure": "a calculated one from the Alexandria database"}, "ground_state": {"method": "r²SCAN+rVV10", "program": "dft", "energy_above_hull_meV_per_atom": 45, "magnetic_order": "none"}, "notes_on_the_results": {"notes": ["The free electrons' plasma energy is 1.94 eV (2.1 across c and 1.4 along c). The plasmon is given for light polarised across c, where the crystal conducts best. That polarisation's ε₁ first rises through zero at 0.83 eV, but with an ε₂ of 9.0 that is too damped to count as a plasmon. The lowest zero that is sharp, or has little loss, is the plasmon at 12.79 eV.", "Up to 8 eV, the mean ε₂ of the transitions between bands has local peaks of 9.2 at 2.7 eV and 10 at 4.9 eV. For light polarised across c, the ε₂ of the transitions between bands is already over 1 at 0.3 eV, the lowest energy that is looked at, so no onset is given. A clear window, in which it stays under 1 just above the plasmon, is looked for only where the plasmon lies under 5 eV.", "At 633 nm, depending on the polarisation, it reflects 28% across c and 23% along c, a contrast of 4 points by the unrounded values.", "Between 0.5 and 5 eV, a small sphere of it in water absorbs with its most prominent peak at 0.88 eV, where its cross-section for each volume is 7.4 μm² per μm³ and ε is 0.84 + 7.7i for the polarisation that absorbs most. By 5 eV that cross-section has risen further, to 41. The sphere's plasmon needs ε₁ near −3.5 and a small ε₂.", "From 4.94 eV to 5.97 eV, ε₁ is negative for one polarisation and positive for another, and that is the widest of several such stretches. But to count as hyperbolic it has to be larger in size than ε₂ in both, and no such range is 0.05 eV wide. Within that stretch it comes nearest at 5.70 eV, where ε is −1.6 + 7.4i across c and 2.3 + 10i along c."]}, "run_times": {"this_property": ["r²SCAN+rVV10 single point with independent-particle optics (8 atoms, 256 k-points, 135 bands, k·p interpolation between the k-points): 1.7 min on 4 vCPUs (AMD EPYC)."]}}